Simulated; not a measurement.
{"formula": "Hf2SnC", "space_group": "P6_3/mmc", "property": "the elastic constants, and the bulk, shear and Young's moduli", "method": {"name": "small strains, starting from the crystal as relaxed in r²SCAN+D3", "program": "our DFT code", "run_in": "r²SCAN+D3", "as_run": ["Our DFT code strained the relaxed crystal, in r²SCAN+D3."], "in_general": "The cell is strained slightly along each independent direction, its atoms are relaxed, and the elastic constants are read from the stresses, in the ground state's own method and magnetic order. The moduli are Hill's means for a dense polycrystal at 0 K. They say how a perfect crystal gives at first, and nothing of when it yields or breaks. Our DFT code, VASP or ABINIT gives the forces and stresses, and our own scripts fit the constants to them. Outside our DFT code they also relax the atoms, and they correct VASP's stress for its cutoff."}, "notes": ["Our DFT code strained the relaxed crystal, in r²SCAN+D3."], "values": {"bulk_modulus_in_GPa": 152, "shear_modulus_in_GPa": 97, "Young's_modulus_in_GPa": 240}, "structure": {"cell": {"a": 3.314, "c": 14.386}, "sites": [["Hf", "4f", "1/3", "2/3", 0.5853], ["Sn", "2c", "1/3", "2/3", 0.25], ["C", "2a", 0, 0, 0]], "relaxed_in": "r²SCAN+D3", "starting_structure": "a calculated one from the Materials Project"}, "notes_on_the_results": {"notes": ["Elastic constants in GPa (atoms relaxed under strains of about 2%, x along a and y in the plane of a and b): C₁₁ = 266, C₁₂ = 67.3, C₁₃ = 109, C₃₃ = 271, C₄₄ = 109.", "A polycrystal, by Hill's mean: bulk modulus 152 GPa, shear modulus 96.9 GPa, Young's modulus 240 GPa, Poisson's ratio 0.24."]}, "run_times": {"this_calculation": ["Our DFT code, r²SCAN+D3 relaxation in a fixed cell for the elastic constants, 4 runs (8 atoms, 2,000 k-points): from 22 s (4 steps) to 5.2 min (5 steps) on 16 vCPUs, summing to 7.9 min."]}}